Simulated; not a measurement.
{"formula": "La8In3Sn", "space_group": "Pmmn", "property": "electric field gradients and quadrupole couplings", "method": {"name": "r²SCAN", "program": "dft", "known_error": "In our tests on 74 crystals, none a known magnet or with a U, 83 quadrupole couplings lay typically 10% from the measured ones, but small ones can be far off, and in four salts with nearly degenerate d orbitals Fe's Mössbauer splittings were mostly 1.6 to 3 times too large."}, "notes": ["The gradients are for atoms at rest. Vzz is the tensor's principal value of largest size. A coupling is the size of eQVzz/h, for the isotope's tabulated quadrupole moment Q (Stone, IAEA, INDC(NDS)-0833, 2021). A site's number counts its element's sites in the structure's order.", "Spin–orbit coupling is left out, which can move the gradients at and beside In and Sn. In our tests it moved some heavy elements' by next to nothing, and Bi's in Bi₂Se₃ by over half.", "The gradients are those of the magnetic state, whose order, uneven filling of the orbitals or slight distortion can give a site a gradient or an asymmetry that the structure's symmetry forbids. Where it makes a site's atoms differ, the largest is given. An NQR line leaves out the hyperfine field of that order, which would split it.", "The remaining notes are on the crystal's structure and ground state.", "r²SCAN can give a metal moments that are too large, or that the real one lacks, and can choose the wrong order."], "structure": {"origin_choice": 2, "cell": {"a": 7.069, "b": 11.326, "c": 19.811}, "sites": [["La", "2a", 0.25, 0.25, 0.0779], ["La", "2a", 0.25, 0.25, 0.5784], ["La", "2b", 0.25, 0.75, 0.0898], ["La", "2b", 0.25, 0.75, 0.5911], ["La", "4c", 0, 0, 0], ["La", "4d", 0, 0, 0.5], ["La", "4e", 0.25, 0.5103, 0.8328], ["La", "4e", 0.25, 0.5117, 0.3327], ["La", "4f", 0.026, 0.25, 0.7509], ["La", "4f", 0.028, 0.25, 0.2497], ["In", "2a", 0.25, 0.25, 0.4121], ["In", "2b", 0.25, 0.75, 0.9235], ["In", "4e", 0.25, 0.0045, 0.1666], ["In", "4e", 0.25, 0.0051, 0.667], ["Sn", "2a", 0.25, 0.25, 0.9122], ["Sn", "2b", 0.25, 0.75, 0.4251]], "relaxed_in": "r²SCAN", "starting_structure": "a guess, made by putting other elements into another crystal's structure, and relaxing or resizing it with learned potentials"}, "values": {"sites": {"La1": {"Vzz_1e21_V_per_m2": 5.68, "asymmetry": 0.07, "isotope": "139La", "quadrupole_coupling_size_MHz": 28.3, "highest_NQR_line_MHz": 6.06}, "La2": {"Vzz_1e21_V_per_m2": 4.11, "asymmetry": 0.41, "isotope": "139La", "quadrupole_coupling_size_MHz": 20.5, "highest_NQR_line_MHz": 4.31}, "La3": {"Vzz_1e21_V_per_m2": 5.28, "asymmetry": 0.1, "isotope": "139La", "quadrupole_coupling_size_MHz": 26.3, "highest_NQR_line_MHz": 5.63}, "La4": {"Vzz_1e21_V_per_m2": 5.29, "asymmetry": 0.39, "isotope": "139La", "quadrupole_coupling_size_MHz": 26.4, "highest_NQR_line_MHz": 5.56}, "La5": {"Vzz_1e21_V_per_m2": 6.45, "asymmetry": 0.09, "isotope": "139La", "quadrupole_coupling_size_MHz": 32.1, "highest_NQR_line_MHz": 6.87}, "La6": {"Vzz_1e21_V_per_m2": 6.05, "asymmetry": 0.3, "isotope": "139La", "quadrupole_coupling_size_MHz": 30.1, "highest_NQR_line_MHz": 6.39}, "La7": {"Vzz_1e21_V_per_m2": 5.79, "asymmetry": 0.19, "isotope": "139La", "quadrupole_coupling_size_MHz": 28.9, "highest_NQR_line_MHz": 6.16}, "La8": {"Vzz_1e21_V_per_m2": 7.29, "asymmetry": 0.09, "isotope": "139La", "quadrupole_coupling_size_MHz": 36.3, "highest_NQR_line_MHz": 7.77}, "La9": {"Vzz_1e21_V_per_m2": 8.11, "asymmetry": 0.3, "isotope": "139La", "quadrupole_coupling_size_MHz": 40.4, "highest_NQR_line_MHz": 8.57}, "La10": {"Vzz_1e21_V_per_m2": 8.64, "asymmetry": 0.12, "isotope": "139La", "quadrupole_coupling_size_MHz": 43.0, "highest_NQR_line_MHz": 9.21}, "In1": {"Vzz_1e21_V_per_m2": -2.41, "asymmetry": 0.22, "Vzz_axis": "along c (towards a neighbouring La)", "isotope": "115In", "quadrupole_coupling_size_MHz": 45.0, "highest_NQR_line_MHz": 7.48}, "In2": {"Vzz_1e21_V_per_m2": 2.11, "asymmetry": 0.58, "Vzz_axis": "along c (towards a neighbouring La)", "isotope": "115In", "quadrupole_coupling_size_MHz": 39.4, "highest_NQR_line_MHz": 6.39}, "In3": {"Vzz_1e21_V_per_m2": -3.33, "asymmetry": 0.71, "Vzz_axis": "at 19° to its shortest bond (to La)", "isotope": "115In", "quadrupole_coupling_size_MHz": 62.2, "highest_NQR_line_MHz": 9.93}, "In4": {"Vzz_1e21_V_per_m2": -2.75, "asymmetry": 0.75, "Vzz_axis": "at 21° to its shortest bond (to La)", "isotope": "115In", "quadrupole_coupling_size_MHz": 51.3, "highest_NQR_line_MHz": 8.14}, "Sn1": {"Vzz_1e21_V_per_m2": -3.22, "asymmetry": 0.66}, "Sn2": {"Vzz_1e21_V_per_m2": -4.34, "asymmetry": 0.32}}}, "ground_state": {"method": "r²SCAN", "program": "dft", "energy_above_hull_meV_per_atom": 2, "magnetic_order": "ferromagnetic"}, "notes_on_the_results": {"notes": ["By Löwdin's projections, In1's p orbital along the axis of Vzz holds 0.80 electrons, and the two across it 0.81 each on average; In3's p orbital along the axis of Vzz holds 0.81 electrons, and the two across it 0.81 each on average; In4's p orbital along the axis of Vzz holds 0.81 electrons, and the two across it 0.81 each on average. These counts move charge from anions to cations, so they compare only between sites with like neighbours, and to about 0.03 electron. In our tests an imbalance of under 0.2 electron followed the gradient poorly.", "At La1, La2, La3, La4, La5, La6, La7, La8, La9, La10, Sn1 and Sn2, a coarser mesh of k-points may change the gradient by up to a quarter, or by 0.04 × 10²¹ V/m² where it is small.", "The remaining notes are on the crystal's structure and ground state.", "The crystal's relaxation began in space group Cmc2_1 with 24 atoms in the primitive cell, and didn't keep that symmetry."]}, "run_times": {"this_property": ["r²SCAN single point with electric field gradients, 2 runs (48 atoms, spin-polarised): 9.7 min (36 k-points) and 52 min (72 k-points) on 16 vCPUs (AMD EPYC).", "r²SCAN single point (48 atoms, 60 k-points, spin-polarised): 21 min on 16 vCPUs (AMD EPYC).", "Together these used 22 vCPU-hours."]}}